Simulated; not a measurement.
{"formula": "TlSrPS4", "space_group": "Pnma", "property": "large polarons", "method": {"name": "r²SCAN+rVV10, by Fröhlich's model and Feynman's solution of it, from the band masses, the Born charges and the vibrations at Γ, with the response to a field in r²SCAN", "program": "dft", "known_error": "In our tests on six simple semiconductors and halides, the electrons' coupling lay within 20% of the value that follows from measurements in five (listed by Devreese, arXiv:cond-mat/0004497) and was half of it in CuCl (whose measured phonon we took from memory), and holes, edges of d or f bands and compounds of Pb, Bi or Po weren't tested."}, "notes": ["Spin–orbit coupling is left out. Where an edge is made of the levels of Tl, other than s levels, it can change that carrier's mass severalfold, and the other values change with the mass.", "Masses are in electron masses, at the polar phonons' energy from each band edge, and α is the Fröhlich coupling. The model leaves out short-range forces, which can trap a carrier whatever its α.", "The remaining notes are on the crystal's structure and ground state.", "The gap in r²SCAN+rVV10 is typically 20 to 30% too narrow, by our tests.", "With spin–orbit coupling a gap in r²SCAN+rVV10 is usually too narrow, so it needn't be nearer the real one than the gap without."], "caution": "Some of these results are doubtful; see the notes after them.", "structure": {"cell": {"a": 12.415, "b": 6.585, "c": 8.667}, "sites": [["Tl", "4c", 0.1057, 0.25, 0.1256], ["Sr", "4c", 0.1373, 0.25, 0.6094], ["P", "4c", 0.3486, 0.25, 0.8754], ["S", "4c", 0.432, 0.25, 0.0786], ["S", "4c", 0.4452, 0.25, 0.6853], ["S", "8d", 0.2489, 0.0019, 0.8655]], "relaxed_in": "r²SCAN+rVV10", "starting_structure": "a measured one from the Crystallography Open Database"}, "values": {"electron_frohlich_coupling": null, "electron_polaron_binding_meV": null, "electron_polaron_mass_m_e": null, "hole_frohlich_coupling": null, "hole_polaron_binding_meV": null, "hole_polaron_mass_m_e": null, "mean_longitudinal_polar_phonon_meV": null}, "ground_state": {"method": "r²SCAN+rVV10", "program": "dft", "energy_above_hull_meV_per_atom": 0, "magnetic_order": "none"}, "notes_on_the_results": {"notes": ["A polar vibration is so soft that the coupling depends on small errors in the forces. The lowest polar one lies at 17 cm⁻¹, and its kinetic energy is 66% S and 26% Sr. Adding (2.5 meV)² to the square of each vibration's energy changes the coupling by more than our limit of 8%.", "ε∞ is 5.07 and ε₀ is too large to be sure of, and 1/ε∞ − 1/ε₀, as a mean over directions, is 0.160. The longitudinal polar modes that screen most lie between 4 and 38 meV. One mean stands for them only roughly. Of all this, only ε∞ counts as a value.", "Electrons, at Γ: the conductivity mass is 0.40, and α uses ⟨√m⟩² = 0.41. Summed over the polar modes, α is 3.67, and with a mean phonon of 13 meV the length √(ħ/2mω) is 26.8 Å. The polaron is bound by 50.2 meV, and its mass is 0.93. None of these numbers for the electrons counts as a value, since they rest on that soft vibration.", "Holes, at Γ: the conductivity mass is 1.4, and α uses ⟨√m⟩² = 2.2. Summed over the polar modes, α is 7.82, and with a mean phonon of 13 meV the length √(ħ/2mω) is 11.4 Å. The polaron is bound by 125 meV, and its mass is 1200. With the band's anisotropy, the coupling is taken to add to the polaron's mass as α = 15.44 would in a round band. By direction and band, the masses run from about 0.45 to 17 or more, so one mass stands for them only roughly. The polaron's binding and mass are unsure, since so strongly coupled a carrier may well trap itself and hop, which a large polaron's model doesn't describe. None of these numbers for the holes counts as a value, since they rest on that soft vibration.", "The lowest vibration at Γ, at 17 cm⁻¹, is too near zero to tell whether the crystal would distort."]}, "run_times": {"this_property": ["r²SCAN+rVV10 finite-difference Γ-point phonons with their ground state (28 atoms, 24 k-points): 6.0 min on 16 vCPUs (Intel Xeon).", "r²SCAN DFPT permittivity and Born charges with their ground state (28 atoms, 24 k-points, further k-points of its own for the field's response): 80 s on 16 vCPUs (AMD EPYC).", "r²SCAN+rVV10 single point with band energies (28 atoms, 18 k-points, bands at 56 k-points): 26 s on 16 vCPUs (Intel Xeon).", "Together these used 2.1 vCPU-hours."]}}